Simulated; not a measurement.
{"formula": "C16H12CdN6S4", "space_group": "P2_1/c", "property": "Bader charges", "method": {"name": "r²SCAN+rVV10, with Bader's analysis of the density", "program": "our DFT code", "known_error": "In our tests on over 100 crystals, our DFT code's and VASP's mean charges of an element differed by 0.01 e in the median, and by about 0.3 e at most, in perchlorates, where our DFT code's match a calculation with all the electrons."}, "notes": ["Sites are numbered by element in the order of the structure's list, and are given only where an element's atoms differ by 0.05 e or more.", "A Bader charge is not an oxidation state: in a salt it's usually smaller, and in an alloy it also counts how the atoms share the space.", "Our own script averages the atoms' charges, and gives any maximum of the density on a bond between two like atoms of a non-metal or metalloid to those atoms.", "The remaining notes are on the crystal's structure and ground state.", "The gap in r²SCAN+rVV10 is typically 20 to 30% too narrow, by our tests."], "values": {"mean_charges_e": {"Cd": 1.32, "C": 0.26, "N": -1.39, "H": 0.19, "S": 0.15}, "charges_of_unlike_sites_e": {"C1": -0.02, "C2": 0.49, "C3": 0.02, "C4": 0.04, "C5": 0.03, "C6": 0.48, "C7": 0.56, "C8": 0.5, "N1": -1.42, "N2": -1.4, "N3": -1.35, "H1": 0.08, "H2": 0.12, "H3": 0.5, "H4": 0.11, "H5": 0.15, "H6": 0.16}, "mean_basin_volumes_Å3": {"Cd": 15.1, "C": 10.7, "N": 18.1, "H": 5.3, "S": 29.7}}, "structure": {"cell": {"a": 5.861, "b": 11.292, "c": 14.74, "beta": 98.6}, "sites": [["Cd", "2a", 0, 0, 0], ["C", "4e", 0.046, 0.023, 0.5408], ["C", "4e", 0.0524, 0.6528, 0.6954], ["C", "4e", 0.2586, 0.5169, 0.0955], ["C", "4e", 0.3228, 0.0334, 0.6824], ["C", "4e", 0.4018, 0.6049, 0.0671], ["C", "4e", 0.4044, 0.14, 0.3749], ["C", "4e", 0.4911, 0.6421, 0.464], ["C", "4e", 0.4845, 0.0061, 0.2612], ["N", "4e", -0.0111, 0.5754, 0.6441], ["N", "4e", 0.3187, 0.6147, 0.4895], ["N", "4e", 0.3532, 0.0905, 0.2913], ["H", "4e", 0.0408, 0.5945, 0.9286], ["H", "4e", 0.2192, 0.1027, 0.706], ["H", "4e", 0.2098, 0.1209, 0.2491], ["H", "4e", 0.3635, 0.6474, 0.0009], ["H", "4e", 0.2869, 0.2072, 0.3925], ["H", "4e", 0.4301, 0.5262, 0.6924], ["S", "4e", 0.1379, 0.7544, 0.771], ["S", "4e", 0.2706, 0.1867, 0.0703]], "relaxed_in": "r²SCAN+rVV10", "starting_structure": "a measured one from the Crystallography Open Database"}, "ground_state": {"method": "r²SCAN+rVV10", "program": "our DFT code", "energy_above_hull_meV_per_atom": 239, "magnetic_order": "none"}, "notes_on_the_results": {"notes": ["The remaining notes are on the crystal's structure and ground state.", "Its volume ends 6% smaller than in the measured structure from which it began. The calculation leaves out thermal and zero-point expansion."]}, "run_times": {"this_property": ["Our DFT code, r²SCAN+rVV10 single point with Bader charges (78 atoms, 40 k-points): 51 s on 16 vCPUs (AMD EPYC)."]}}